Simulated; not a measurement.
{"series": "the passivants of one bond (at C155–C169, one of the stack's own C–C bonds) in a stack of SiO₂ on the polar faces of 4H-SiC (model 4), by the passivant", "what_changes": "the passivant", "about": "These values are gathered from the members' own records, and the series may have further members that aren't given here. A pair of members is compared in the methods that have both. The methods disagree on it if two put it in opposite orders, each by more than any stated margin, and it's otherwise too close to tell if one is within that margin. Signs are counted likewise. A percentage is null where the mean size is within the margin. Agreement between methods doesn't show that they're right.", "quantities": [{"quantity": "the binding energy against the free atoms or radicals, in eV, with the Fermi level at mid-gap in 4H-SiC", "methods_and_checks": ["Plane-wave PAW DFT, with waves that fade out about a cutoff of 510 eV and end at 561, the one k-point (¼, ¼, ¼) and 0.01 eV of Gaussian smearing. The meta-GGA r²SCAN and the screened hybrid HSE06 each relaxed all the atoms, at a fixed lattice. The learned potential PET-MAD proposed the forms. Each defect is in its lowest held charge, and a group such as OH is whole unless a note says otherwise. A layer's band edges are calculated apart, in the same functional on a k-mesh, and lined up by the potential at its inner atoms. They are the bulk material's, and lack a thin layer's confinement, though a monolayer's are those of the lone sheet. A crystal's have r²SCAN's shift from spin–orbit coupling, which nothing else has, and a glass's lie in the tails of its bands. Against 10 measured activation energies of H₂'s reaction with dangling bonds and of the H's loss, with zero-point terms, HSE06 was 0.35 eV off on average (16% of their size). That missed our marks, but beat predicting no change between like cases. The others' mean misses were: HISS 0.36 eV (17%), r²SCAN 0.39 eV (18%). At the Si and Ge of a channel, its barriers counted from H₂ in the gas were on average 0.33 eV too low (21%), and its energies to free an H atom 0.48 eV too high (18%). Some of the measured barriers count from H₂ dissolved in the oxide, which could move that first error by 0.1 eV (6%) either way. Those are all in Si, SiGe, SiC or SiO₂, and no other material's, passivant's or step's energy was checked. r²SCAN's anharmonic X–H stretches were on average 2.6% from 12 measured ones, some of them on free surfaces. That failed our check, as it did no better between like cases than predicting no change. Against 10 measured levels of dangling bonds at Si and SiC under SiO₂, HSE06 was 0.58 eV off on average (28% of the gap). That failed our check, as it did no better between like cases than predicting no change. On Si its +1/0 levels were on average 0.31 eV too low (28%), and its 0/−1 levels 0.13 eV too high (12%). On SiC those of a C adatom over a second-layer C, which may not be the measured centre, were 2.01 eV too high (62%). On the hollow site, which was tried afterwards, its +1/0 level was 0.43 eV too low (13%), and its 0/−1 level 0.92 eV too high (28%). Against 46 measured levels of main-group defects in bulk crystals, placed in the middle of such stacks' channels, HSE06 gave a value for 43, and was 0.13 eV off on average (7% of the gap). That missed our marks, but beat predicting no change between like cases. Against 24 measured levels of transition metals placed likewise, HSE06 was 0.18 eV off on average (13% of the gap). That passed our check. Against 9 measured levels in insulators, which are less surely assigned, HSE06 gave a value for 7, and was 0.54 eV off on average (8% of the insulator's calculated gap), mostly too low. That missed our marks, but beat predicting no change between like cases. Against 36 measured valence offsets at insulators, HSE06 was 0.73 eV off on average (36% of their size), mostly too low. That missed our marks, but beat predicting no change between like cases. HSE06's isotropic hyperfine couplings were a median of 22% from 9 measured ones. That missed our marks, but beat predicting no change between like cases. For SiO₂ on the polar faces of 4H-SiC (model 4), the HSE06 barrier for holes from 4H-SiC into amorphous SiO₂, at its (0001) face, is 0.30 eV (11%) under the median of 4 laboratories' measurements, which span 1.1 eV. For SiO₂ on the polar faces of 4H-SiC (model 4), the HSE06 barrier for electrons from the valence edge of 4H-SiC into amorphous SiO₂, at its (0001) face, is 1.05 eV (18%) under one laboratory's measurement."], "members": [{"member": "2 F", "note": "In HSE06's charge +1 the passivant has left the defect's own atoms, and bonds to Si172 and H183. In HSE06's charge −1 the passivant has left the defect's own atoms, and bonds to Si172 and H183. In HSE06's charge −2 the passivant has left the defect's own atoms, and bonds to Si172 and Si214. In HSE06's charge +2, +1, 0 and −1 the named bond is still whole, and another has broken. Bare: In HSE06's charge +2 and +1 one of the stack's own H atoms has left its bond (C169–H183), which makes another defect. Its energy and levels include that reaction. With the passivant: In charge 0 the atoms ended in different forms in HSE06 and r²SCAN, so part of their difference is one of structure. With the passivant: In HSE06's charge +2, +1, 0 and −1 one of the stack's own H atoms has left its bond (C169–H183), which makes another defect. Its energy and levels include that reaction.", "HSE06": 4.6, "HISS": 4.76, "r²SCAN": 5.19}, {"member": "2 H", "note": "In HSE06's charge +4 the passivant has left the defect's own atoms, and bonds to O225 and O267. In HSE06's charge +3 the passivant has left the defect's own atoms, and bonds to O225 and O267. In HSE06's charge +4, +3, +2 and 0 the named bond is still whole, and another has broken. Bare: In HSE06's charge +2 and +1 one of the stack's own H atoms has left its bond (C169–H183), which makes another defect. Its energy and levels include that reaction. With the passivant: In charge +2 the atoms ended in different forms in HSE06 and r²SCAN, so part of their difference is one of structure. With the passivant: In HSE06's charge +4 and +3 one of the stack's own H atoms has left its bond (C169–H183), which makes another defect. Its energy and levels include that reaction.", "HSE06": 4.63, "HISS": 4.85, "r²SCAN": 4.75}, {"member": "Cl", "note": "At mid-gap HSE06 has the charge 0 when bare, and −1 with the passivant. In HSE06's charge +1 the passivant has left the defect's own atoms, and bonds to C152. In HSE06's charge 0 the passivant has left the defect's own atoms, and bonds to C152. In HSE06's charge −1 the passivant has left the defect's own atoms, and bonds to Si190. Bare: In HSE06's charge +2 and +1 one of the stack's own H atoms has left its bond (C169–H183), which makes another defect. Its energy and levels include that reaction. With the passivant: In HSE06's charge +1 and 0 one of the stack's own H atoms has left its bond (C169–H183), which makes another defect. Its energy and levels include that reaction.", "HISS": 0.08, "r²SCAN": 0.7}, {"member": "F", "note": "At mid-gap HSE06 has the charge 0 when bare, and −1 with the passivant. In HSE06's charge +1 the passivant has left the defect's own atoms, and bonds to H183. In HSE06's charge 0 the passivant has left the defect's own atoms, and bonds to H183. In HSE06's charge −1 the passivant has left the defect's own atoms, and bonds to Si205. In HSE06's charge +1 and 0 the named bond is still whole, and another has broken. Bare: In HSE06's charge +2 and +1 one of the stack's own H atoms has left its bond (C169–H183), which makes another defect. Its energy and levels include that reaction. With the passivant: In HSE06's charge +1 and 0 one of the stack's own H atoms has left its bond (C169–H183), which makes another defect. Its energy and levels include that reaction.", "HSE06": 2.58, "HISS": 2.57, "r²SCAN": 3.04}, {"member": "H", "note": "At mid-gap HSE06 has the charge 0 when bare, and +1 with the passivant. In HSE06's charge +1 the passivant has left the defect's own atoms, and bonds to O233. In HSE06's charge 0 the passivant has left the defect's own atoms, and bonds to C153. In HSE06's charge 0 and −1 the named bond is still whole, and another has broken. Bare: In HSE06's charge +2 and +1 one of the stack's own H atoms has left its bond (C169–H183), which makes another defect. Its energy and levels include that reaction.", "HSE06": 1.55, "HISS": 1.59, "r²SCAN": 1.61}, {"member": "H and OH", "note": "In HSE06's charge −1 the passivant has left the defect's own atoms, and bonds to C153 and Si214. In HSE06's charge +2, −1 and −2 the named bond is still whole, and another has broken. Bare: In HSE06's charge +2 and +1 one of the stack's own H atoms has left its bond (C169–H183), which makes another defect. Its energy and levels include that reaction. With the passivant: In r²SCAN charge +2 lies 0.63 eV lower, by its relaxation alone, once the defect has moved to a site nearby, which isn't counted here. With the passivant: In charge 0 the atoms ended in different forms in HSE06 and r²SCAN, so part of their difference is one of structure. With the passivant: In HSE06's charge +2 and +1 one of the stack's own H atoms has left its bond (C169–H183), which makes another defect. Its energy and levels include that reaction.", "HSE06": 2.98, "HISS": 3.21, "r²SCAN": 3.13}, {"member": "N", "note": "In HSE06's charge +1 the passivant has left the defect's own atoms, and bonds to Si140, Si172 and Si173. In HSE06's charge 0 the passivant has left the defect's own atoms, and bonds to Si140, Si172 and Si173. In HSE06's charge +3, +2, +1, 0 and −1 the named bond is still whole, and another has broken. Bare: In HSE06's charge +2 and +1 one of the stack's own H atoms has left its bond (C169–H183), which makes another defect. Its energy and levels include that reaction. With the passivant: In HSE06 these atoms have left their sites in the clean stack, by up to 2.3 Å: in charge +1 and 0, C155. The energies and levels of such a charge include that rearrangement. With the passivant: In HSE06's charge +3, +2 and −1 one of the stack's own H atoms has left its bond (C169–H183), which makes another defect. Its energy and levels include that reaction.", "HSE06": 3.56, "HISS": 3.73, "r²SCAN": 3.75}, {"member": "NH", "note": "In HSE06's charge +1 and 0 the named bond is still whole, and another has broken. Bare: In HSE06's charge +2 and +1 one of the stack's own H atoms has left its bond (C169–H183), which makes another defect. Its energy and levels include that reaction. With the passivant: In HSE06's charge +2, +1 and 0 one of the stack's own H atoms has left its bond (C169–H183), which makes another defect. Its energy and levels include that reaction.", "HSE06": 3.37, "HISS": 3.35, "r²SCAN": 3.47}, {"member": "O", "note": "In HSE06's charge +2 the passivant has left the defect's own atoms, and bonds to Si140, Si172 and Si173. In HSE06's charge +1 the passivant has left the defect's own atoms, and bonds to Si140, Si172 and Si173. In HSE06's charge +2, +1 and 0 the named bond is still whole, and another has broken. Bare: In HSE06's charge +2 and +1 one of the stack's own H atoms has left its bond (C169–H183), which makes another defect. Its energy and levels include that reaction. With the passivant: In HSE06 these atoms have left their sites in the clean stack, by up to 2.2 Å: in charge +2 and +1, C155. The energies and levels of such a charge include that rearrangement. With the passivant: In HSE06's charge +2, +1 and 0 one of the stack's own H atoms has left its bond (C169–H183), which makes another defect. Its energy and levels include that reaction.", "HSE06": 4.19, "HISS": 4.15, "r²SCAN": 4.42}, {"member": "S", "note": "In HSE06's charge +2, +1 and 0 the named bond is still whole, and another has broken. Bare: In HSE06's charge +2 and +1 one of the stack's own H atoms has left its bond (C169–H183), which makes another defect. Its energy and levels include that reaction. With the passivant: In charge +1 the atoms ended in different forms in HSE06 and r²SCAN, so part of their difference is one of structure. With the passivant: In HSE06's charge +2 and 0 one of the stack's own H atoms has left its bond (C169–H183), which makes another defect. Its energy and levels include that reaction.", "HSE06": 1.42, "HISS": 1.39, "r²SCAN": 1.66}]}, {"quantity": "the energy that passivation takes up, in eV, with atoms exchanged with their elements and the Fermi level at mid-gap in 4H-SiC", "methods_and_checks": ["Plane-wave PAW DFT, with waves that fade out about a cutoff of 510 eV and end at 561, the one k-point (¼, ¼, ¼) and 0.01 eV of Gaussian smearing. The meta-GGA r²SCAN and the screened hybrid HSE06 each relaxed all the atoms, at a fixed lattice. The learned potential PET-MAD proposed the forms. Each defect is in its lowest held charge, and a group such as OH is whole unless a note says otherwise. A layer's band edges are calculated apart, in the same functional on a k-mesh, and lined up by the potential at its inner atoms. They are the bulk material's, and lack a thin layer's confinement, though a monolayer's are those of the lone sheet. A crystal's have r²SCAN's shift from spin–orbit coupling, which nothing else has, and a glass's lie in the tails of its bands. Against 10 measured activation energies of H₂'s reaction with dangling bonds and of the H's loss, with zero-point terms, HSE06 was 0.35 eV off on average (16% of their size). That missed our marks, but beat predicting no change between like cases. The others' mean misses were: HISS 0.36 eV (17%), r²SCAN 0.39 eV (18%). At the Si and Ge of a channel, its barriers counted from H₂ in the gas were on average 0.33 eV too low (21%), and its energies to free an H atom 0.48 eV too high (18%). Some of the measured barriers count from H₂ dissolved in the oxide, which could move that first error by 0.1 eV (6%) either way. Those are all in Si, SiGe, SiC or SiO₂, and no other material's, passivant's or step's energy was checked. r²SCAN's anharmonic X–H stretches were on average 2.6% from 12 measured ones, some of them on free surfaces. That failed our check, as it did no better between like cases than predicting no change. Against 10 measured levels of dangling bonds at Si and SiC under SiO₂, HSE06 was 0.58 eV off on average (28% of the gap). That failed our check, as it did no better between like cases than predicting no change. On Si its +1/0 levels were on average 0.31 eV too low (28%), and its 0/−1 levels 0.13 eV too high (12%). On SiC those of a C adatom over a second-layer C, which may not be the measured centre, were 2.01 eV too high (62%). On the hollow site, which was tried afterwards, its +1/0 level was 0.43 eV too low (13%), and its 0/−1 level 0.92 eV too high (28%). Against 46 measured levels of main-group defects in bulk crystals, placed in the middle of such stacks' channels, HSE06 gave a value for 43, and was 0.13 eV off on average (7% of the gap). That missed our marks, but beat predicting no change between like cases. Against 24 measured levels of transition metals placed likewise, HSE06 was 0.18 eV off on average (13% of the gap). That passed our check. Against 9 measured levels in insulators, which are less surely assigned, HSE06 gave a value for 7, and was 0.54 eV off on average (8% of the insulator's calculated gap), mostly too low. That missed our marks, but beat predicting no change between like cases. Against 36 measured valence offsets at insulators, HSE06 was 0.73 eV off on average (36% of their size), mostly too low. That missed our marks, but beat predicting no change between like cases. HSE06's isotropic hyperfine couplings were a median of 22% from 9 measured ones. That missed our marks, but beat predicting no change between like cases. For SiO₂ on the polar faces of 4H-SiC (model 4), the HSE06 barrier for holes from 4H-SiC into amorphous SiO₂, at its (0001) face, is 0.30 eV (11%) under the median of 4 laboratories' measurements, which span 1.1 eV. For SiO₂ on the polar faces of 4H-SiC (model 4), the HSE06 barrier for electrons from the valence edge of 4H-SiC into amorphous SiO₂, at its (0001) face, is 1.05 eV (18%) under one laboratory's measurement."], "members": [{"member": "2 F", "note": "In HSE06's charge +1 the passivant has left the defect's own atoms, and bonds to Si172 and H183. In HSE06's charge −1 the passivant has left the defect's own atoms, and bonds to Si172 and H183. In HSE06's charge −2 the passivant has left the defect's own atoms, and bonds to Si172 and Si214. In HSE06's charge +2, +1, 0 and −1 the named bond is still whole, and another has broken. Bare: In HSE06's charge +2 and +1 one of the stack's own H atoms has left its bond (C169–H183), which makes another defect. Its energy and levels include that reaction. With the passivant: In charge 0 the atoms ended in different forms in HSE06 and r²SCAN, so part of their difference is one of structure. With the passivant: In HSE06's charge +2, +1, 0 and −1 one of the stack's own H atoms has left its bond (C169–H183), which makes another defect. Its energy and levels include that reaction.", "HSE06": -3.05, "HISS": -3.46, "r²SCAN": -3.48}, {"member": "2 H", "note": "In HSE06's charge +4 the passivant has left the defect's own atoms, and bonds to O225 and O267. In HSE06's charge +3 the passivant has left the defect's own atoms, and bonds to O225 and O267. In HSE06's charge +4, +3, +2 and 0 the named bond is still whole, and another has broken. Bare: In HSE06's charge +2 and +1 one of the stack's own H atoms has left its bond (C169–H183), which makes another defect. Its energy and levels include that reaction. With the passivant: In charge +2 the atoms ended in different forms in HSE06 and r²SCAN, so part of their difference is one of structure. With the passivant: In HSE06's charge +4 and +3 one of the stack's own H atoms has left its bond (C169–H183), which makes another defect. Its energy and levels include that reaction.", "HSE06": -0.1, "HISS": -0.32, "r²SCAN": -0.08}, {"member": "Cl", "note": "At mid-gap HSE06 has the charge 0 when bare, and −1 with the passivant. In HSE06's charge +1 the passivant has left the defect's own atoms, and bonds to C152. In HSE06's charge 0 the passivant has left the defect's own atoms, and bonds to C152. In HSE06's charge −1 the passivant has left the defect's own atoms, and bonds to Si190. Bare: In HSE06's charge +2 and +1 one of the stack's own H atoms has left its bond (C169–H183), which makes another defect. Its energy and levels include that reaction. With the passivant: In HSE06's charge +1 and 0 one of the stack's own H atoms has left its bond (C169–H183), which makes another defect. Its energy and levels include that reaction.", "HSE06": 1.12, "HISS": 1.13, "r²SCAN": 0.6}, {"member": "F", "note": "At mid-gap HSE06 has the charge 0 when bare, and −1 with the passivant. In HSE06's charge +1 the passivant has left the defect's own atoms, and bonds to H183. In HSE06's charge 0 the passivant has left the defect's own atoms, and bonds to H183. In HSE06's charge −1 the passivant has left the defect's own atoms, and bonds to Si205. In HSE06's charge +1 and 0 the named bond is still whole, and another has broken. Bare: In HSE06's charge +2 and +1 one of the stack's own H atoms has left its bond (C169–H183), which makes another defect. Its energy and levels include that reaction. With the passivant: In HSE06's charge +1 and 0 one of the stack's own H atoms has left its bond (C169–H183), which makes another defect. Its energy and levels include that reaction.", "HSE06": -1.8, "HISS": -1.92, "r²SCAN": -2.19}, {"member": "H", "note": "At mid-gap HSE06 has the charge 0 when bare, and +1 with the passivant. In HSE06's charge +1 the passivant has left the defect's own atoms, and bonds to O233. In HSE06's charge 0 the passivant has left the defect's own atoms, and bonds to C153. In HSE06's charge 0 and −1 the named bond is still whole, and another has broken. Bare: In HSE06's charge +2 and +1 one of the stack's own H atoms has left its bond (C169–H183), which makes another defect. Its energy and levels include that reaction.", "HSE06": 0.72, "HISS": 0.68, "r²SCAN": 0.72}, {"member": "H and OH", "note": "In HSE06's charge −1 the passivant has left the defect's own atoms, and bonds to C153 and Si214. In HSE06's charge +2, −1 and −2 the named bond is still whole, and another has broken. Bare: In HSE06's charge +2 and +1 one of the stack's own H atoms has left its bond (C169–H183), which makes another defect. Its energy and levels include that reaction. With the passivant: In r²SCAN charge +2 lies 0.63 eV lower, by its relaxation alone, once the defect has moved to a site nearby, which isn't counted here. With the passivant: In charge 0 the atoms ended in different forms in HSE06 and r²SCAN, so part of their difference is one of structure. With the passivant: In HSE06's charge +2 and +1 one of the stack's own H atoms has left its bond (C169–H183), which makes another defect. Its energy and levels include that reaction.", "HSE06": -0.33, "HISS": -0.72, "r²SCAN": -0.34}, {"member": "N", "note": "In HSE06's charge +1 the passivant has left the defect's own atoms, and bonds to Si140, Si172 and Si173. In HSE06's charge 0 the passivant has left the defect's own atoms, and bonds to Si140, Si172 and Si173. In HSE06's charge +3, +2, +1, 0 and −1 the named bond is still whole, and another has broken. Bare: In HSE06's charge +2 and +1 one of the stack's own H atoms has left its bond (C169–H183), which makes another defect. Its energy and levels include that reaction. With the passivant: In HSE06 these atoms have left their sites in the clean stack, by up to 2.3 Å: in charge +1 and 0, C155. The energies and levels of such a charge include that rearrangement. With the passivant: In HSE06's charge +3, +2 and −1 one of the stack's own H atoms has left its bond (C169–H183), which makes another defect. Its energy and levels include that reaction.", "HSE06": 1.35, "HISS": 0.96, "r²SCAN": 1.04}, {"member": "NH", "note": "In HSE06's charge +1 and 0 the named bond is still whole, and another has broken. Bare: In HSE06's charge +2 and +1 one of the stack's own H atoms has left its bond (C169–H183), which makes another defect. Its energy and levels include that reaction. With the passivant: In HSE06's charge +2, +1 and 0 one of the stack's own H atoms has left its bond (C169–H183), which makes another defect. Its energy and levels include that reaction.", "HSE06": 0.1, "HISS": -0.04, "r²SCAN": -0.01}, {"member": "O", "note": "In HSE06's charge +2 the passivant has left the defect's own atoms, and bonds to Si140, Si172 and Si173. In HSE06's charge +1 the passivant has left the defect's own atoms, and bonds to Si140, Si172 and Si173. In HSE06's charge +2, +1 and 0 the named bond is still whole, and another has broken. Bare: In HSE06's charge +2 and +1 one of the stack's own H atoms has left its bond (C169–H183), which makes another defect. Its energy and levels include that reaction. With the passivant: In HSE06 these atoms have left their sites in the clean stack, by up to 2.2 Å: in charge +2 and +1, C155. The energies and levels of such a charge include that rearrangement. With the passivant: In HSE06's charge +2, +1 and 0 one of the stack's own H atoms has left its bond (C169–H183), which makes another defect. Its energy and levels include that reaction.", "HSE06": -1.48, "HISS": -1.62, "r²SCAN": -1.59}, {"member": "S", "note": "In HSE06's charge +2, +1 and 0 the named bond is still whole, and another has broken. Bare: In HSE06's charge +2 and +1 one of the stack's own H atoms has left its bond (C169–H183), which makes another defect. Its energy and levels include that reaction. With the passivant: In charge +1 the atoms ended in different forms in HSE06 and r²SCAN, so part of their difference is one of structure. With the passivant: In HSE06's charge +2 and 0 one of the stack's own H atoms has left its bond (C169–H183), which makes another defect. Its energy and levels include that reaction.", "HSE06": 1.42, "HISS": 1.3, "r²SCAN": 1.29}], "agreement": {"margin": 0.05, "all methods": {"on_each_member's_sign": {"agree": 9, "disagree": 0, "too_close_to_tell": 1}, "on_each_pair's_order": {"agree": 43, "disagree": 2}}, "HISS against HSE06": {"on_each_member's_sign": {"agree": 9, "disagree": 0, "too_close_to_tell": 1}, "on_each_pair's_order": {"agree": 44, "disagree": 1}, "mean_difference": -0.196, "mean_absolute_difference_as_percent_of_the_mean_size": 17.3, "mean_absolute_difference_in_changes_between_members_as_percent_of_their_mean_size": 10.0}, "r²SCAN against HSE06": {"on_each_member's_sign": {"agree": 9, "disagree": 0, "too_close_to_tell": 1}, "on_each_pair's_order": {"agree": 44, "disagree": 1}, "mean_difference": -0.199, "mean_absolute_difference_as_percent_of_the_mean_size": 17.7, "mean_absolute_difference_in_changes_between_members_as_percent_of_their_mean_size": 13.2}}}, {"quantity": "the level +2/+1 with the passivant, in eV over the valence edge of 4H-SiC", "methods_and_checks": ["Plane-wave PAW DFT, with waves that fade out about a cutoff of 510 eV and end at 561, the one k-point (¼, ¼, ¼) and 0.01 eV of Gaussian smearing. The meta-GGA r²SCAN and the screened hybrid HSE06 each relaxed all the atoms, at a fixed lattice. The learned potential PET-MAD proposed the forms. Each defect is in its lowest held charge, and a group such as OH is whole unless a note says otherwise. A layer's band edges are calculated apart, in the same functional on a k-mesh, and lined up by the potential at its inner atoms. They are the bulk material's, and lack a thin layer's confinement, though a monolayer's are those of the lone sheet. A crystal's have r²SCAN's shift from spin–orbit coupling, which nothing else has, and a glass's lie in the tails of its bands. Against 10 measured activation energies of H₂'s reaction with dangling bonds and of the H's loss, with zero-point terms, HSE06 was 0.35 eV off on average (16% of their size). That missed our marks, but beat predicting no change between like cases. The others' mean misses were: HISS 0.36 eV (17%), r²SCAN 0.39 eV (18%). At the Si and Ge of a channel, its barriers counted from H₂ in the gas were on average 0.33 eV too low (21%), and its energies to free an H atom 0.48 eV too high (18%). Some of the measured barriers count from H₂ dissolved in the oxide, which could move that first error by 0.1 eV (6%) either way. Those are all in Si, SiGe, SiC or SiO₂, and no other material's, passivant's or step's energy was checked. r²SCAN's anharmonic X–H stretches were on average 2.6% from 12 measured ones, some of them on free surfaces. That failed our check, as it did no better between like cases than predicting no change. Against 10 measured levels of dangling bonds at Si and SiC under SiO₂, HSE06 was 0.58 eV off on average (28% of the gap). That failed our check, as it did no better between like cases than predicting no change. On Si its +1/0 levels were on average 0.31 eV too low (28%), and its 0/−1 levels 0.13 eV too high (12%). On SiC those of a C adatom over a second-layer C, which may not be the measured centre, were 2.01 eV too high (62%). On the hollow site, which was tried afterwards, its +1/0 level was 0.43 eV too low (13%), and its 0/−1 level 0.92 eV too high (28%). Against 46 measured levels of main-group defects in bulk crystals, placed in the middle of such stacks' channels, HSE06 gave a value for 43, and was 0.13 eV off on average (7% of the gap). That missed our marks, but beat predicting no change between like cases. Against 24 measured levels of transition metals placed likewise, HSE06 was 0.18 eV off on average (13% of the gap). That passed our check. Against 9 measured levels in insulators, which are less surely assigned, HSE06 gave a value for 7, and was 0.54 eV off on average (8% of the insulator's calculated gap), mostly too low. That missed our marks, but beat predicting no change between like cases. Against 36 measured valence offsets at insulators, HSE06 was 0.73 eV off on average (36% of their size), mostly too low. That missed our marks, but beat predicting no change between like cases. HSE06's isotropic hyperfine couplings were a median of 22% from 9 measured ones. That missed our marks, but beat predicting no change between like cases. For SiO₂ on the polar faces of 4H-SiC (model 4), the HSE06 barrier for holes from 4H-SiC into amorphous SiO₂, at its (0001) face, is 0.30 eV (11%) under the median of 4 laboratories' measurements, which span 1.1 eV. For SiO₂ on the polar faces of 4H-SiC (model 4), the HSE06 barrier for electrons from the valence edge of 4H-SiC into amorphous SiO₂, at its (0001) face, is 1.05 eV (18%) under one laboratory's measurement."], "members": [{"member": "2 F", "note": "In HSE06's charge +1 the passivant has left the defect's own atoms, and bonds to Si172 and H183. In HSE06's charge −1 the passivant has left the defect's own atoms, and bonds to Si172 and H183. In HSE06's charge −2 the passivant has left the defect's own atoms, and bonds to Si172 and Si214. In HSE06's charge +2, +1, 0 and −1 the named bond is still whole, and another has broken. Bare: In HSE06's charge +2 and +1 one of the stack's own H atoms has left its bond (C169–H183), which makes another defect. Its energy and levels include that reaction. With the passivant: In charge 0 the atoms ended in different forms in HSE06 and r²SCAN, so part of their difference is one of structure. With the passivant: In HSE06's charge +2, +1, 0 and −1 one of the stack's own H atoms has left its bond (C169–H183), which makes another defect. Its energy and levels include that reaction.", "HSE06": 0.09, "HISS": 0.34, "TASK": -0.6, "r²SCAN": -0.45}, {"member": "2 H", "note": "In HSE06 these two charges are never the lowest together. In HSE06's charge +4 the passivant has left the defect's own atoms, and bonds to O225 and O267. In HSE06's charge +3 the passivant has left the defect's own atoms, and bonds to O225 and O267. In HSE06's charge +4, +3, +2 and 0 the named bond is still whole, and another has broken. Bare: In HSE06's charge +2 and +1 one of the stack's own H atoms has left its bond (C169–H183), which makes another defect. Its energy and levels include that reaction. With the passivant: In charge +2 the atoms ended in different forms in HSE06 and r²SCAN, so part of their difference is one of structure. With the passivant: In HSE06's charge +4 and +3 one of the stack's own H atoms has left its bond (C169–H183), which makes another defect. Its energy and levels include that reaction.", "HSE06": 1.08, "HISS": 1.16, "TASK": 0.53, "r²SCAN": 0.58}, {"member": "H and OH", "note": "In HSE06's charge −1 the passivant has left the defect's own atoms, and bonds to C153 and Si214. In HSE06's charge +2, −1 and −2 the named bond is still whole, and another has broken. Bare: In HSE06's charge +2 and +1 one of the stack's own H atoms has left its bond (C169–H183), which makes another defect. Its energy and levels include that reaction. With the passivant: In r²SCAN charge +2 lies 0.63 eV lower, by its relaxation alone, once the defect has moved to a site nearby, which isn't counted here. With the passivant: In charge 0 the atoms ended in different forms in HSE06 and r²SCAN, so part of their difference is one of structure. With the passivant: In HSE06's charge +2 and +1 one of the stack's own H atoms has left its bond (C169–H183), which makes another defect. Its energy and levels include that reaction.", "HSE06": 0.93, "HISS": 1.24, "TASK": 0.66, "r²SCAN": 0.54}, {"member": "N", "note": "In HSE06's charge +1 the passivant has left the defect's own atoms, and bonds to Si140, Si172 and Si173. In HSE06's charge 0 the passivant has left the defect's own atoms, and bonds to Si140, Si172 and Si173. In HSE06's charge +3, +2, +1, 0 and −1 the named bond is still whole, and another has broken. Bare: In HSE06's charge +2 and +1 one of the stack's own H atoms has left its bond (C169–H183), which makes another defect. Its energy and levels include that reaction. With the passivant: In HSE06 these atoms have left their sites in the clean stack, by up to 2.3 Å: in charge +1 and 0, C155. The energies and levels of such a charge include that rearrangement. With the passivant: In HSE06's charge +3, +2 and −1 one of the stack's own H atoms has left its bond (C169–H183), which makes another defect. Its energy and levels include that reaction.", "HSE06": -0.32, "HISS": -0.15, "TASK": -1.14, "r²SCAN": -0.76}, {"member": "NH", "note": "In HSE06's charge +1 and 0 the named bond is still whole, and another has broken. Bare: In HSE06's charge +2 and +1 one of the stack's own H atoms has left its bond (C169–H183), which makes another defect. Its energy and levels include that reaction. With the passivant: In HSE06's charge +2, +1 and 0 one of the stack's own H atoms has left its bond (C169–H183), which makes another defect. Its energy and levels include that reaction.", "HSE06": -0.06, "HISS": 0.04, "TASK": -0.96, "r²SCAN": -0.64}, {"member": "O", "note": "In HSE06 these two charges are never the lowest together. In HSE06's charge +2 the passivant has left the defect's own atoms, and bonds to Si140, Si172 and Si173. In HSE06's charge +1 the passivant has left the defect's own atoms, and bonds to Si140, Si172 and Si173. In HSE06's charge +2, +1 and 0 the named bond is still whole, and another has broken. Bare: In HSE06's charge +2 and +1 one of the stack's own H atoms has left its bond (C169–H183), which makes another defect. Its energy and levels include that reaction. With the passivant: In HSE06 these atoms have left their sites in the clean stack, by up to 2.2 Å: in charge +2 and +1, C155. The energies and levels of such a charge include that rearrangement. With the passivant: In HSE06's charge +2, +1 and 0 one of the stack's own H atoms has left its bond (C169–H183), which makes another defect. Its energy and levels include that reaction.", "HSE06": 1.01, "HISS": 1.15, "TASK": 0.75, "r²SCAN": 0.6}, {"member": "S", "note": "In HSE06 these two charges are never the lowest together. In HSE06's charge +2, +1 and 0 the named bond is still whole, and another has broken. Bare: In HSE06's charge +2 and +1 one of the stack's own H atoms has left its bond (C169–H183), which makes another defect. Its energy and levels include that reaction. With the passivant: In charge +1 the atoms ended in different forms in HSE06 and r²SCAN, so part of their difference is one of structure. With the passivant: In HSE06's charge +2 and 0 one of the stack's own H atoms has left its bond (C169–H183), which makes another defect. Its energy and levels include that reaction.", "HSE06": 0.23, "HISS": 0.41, "TASK": -0.07, "r²SCAN": -0.24}], "agreement": {"margin": 0.05, "HISS against HSE06": {"on_each_member's_sign": {"agree": 6, "disagree": 0, "too_close_to_tell": 1}, "on_each_pair's_order": {"agree": 18, "disagree": 2, "too_close_to_tell": 1}, "mean_difference": 0.176, "mean_absolute_difference_as_percent_of_the_mean_size": 33.1, "mean_absolute_difference_in_changes_between_members_as_percent_of_their_mean_size": 14.3}, "TASK against HSE06": {"on_each_member's_sign": {"agree": 5, "disagree": 2}, "on_each_pair's_order": {"agree": 19, "disagree": 2}, "mean_difference": -0.541, "mean_absolute_difference_as_percent_of_the_mean_size": 101.9, "mean_absolute_difference_in_changes_between_members_as_percent_of_their_mean_size": 47.5}, "r²SCAN against HSE06": {"on_each_member's_sign": {"agree": 5, "disagree": 2}, "on_each_pair's_order": {"agree": 19, "disagree": 0, "too_close_to_tell": 2}, "mean_difference": -0.476, "mean_absolute_difference_as_percent_of_the_mean_size": 89.5, "mean_absolute_difference_in_changes_between_members_as_percent_of_their_mean_size": 12.4}}}, {"quantity": "the level +1/0 with the passivant, in eV over the valence edge of 4H-SiC", "methods_and_checks": ["Plane-wave PAW DFT, with waves that fade out about a cutoff of 510 eV and end at 561, the one k-point (¼, ¼, ¼) and 0.01 eV of Gaussian smearing. The meta-GGA r²SCAN and the screened hybrid HSE06 each relaxed all the atoms, at a fixed lattice. The learned potential PET-MAD proposed the forms. Each defect is in its lowest held charge, and a group such as OH is whole unless a note says otherwise. A layer's band edges are calculated apart, in the same functional on a k-mesh, and lined up by the potential at its inner atoms. They are the bulk material's, and lack a thin layer's confinement, though a monolayer's are those of the lone sheet. A crystal's have r²SCAN's shift from spin–orbit coupling, which nothing else has, and a glass's lie in the tails of its bands. Against 10 measured activation energies of H₂'s reaction with dangling bonds and of the H's loss, with zero-point terms, HSE06 was 0.35 eV off on average (16% of their size). That missed our marks, but beat predicting no change between like cases. The others' mean misses were: HISS 0.36 eV (17%), r²SCAN 0.39 eV (18%). At the Si and Ge of a channel, its barriers counted from H₂ in the gas were on average 0.33 eV too low (21%), and its energies to free an H atom 0.48 eV too high (18%). Some of the measured barriers count from H₂ dissolved in the oxide, which could move that first error by 0.1 eV (6%) either way. Those are all in Si, SiGe, SiC or SiO₂, and no other material's, passivant's or step's energy was checked. r²SCAN's anharmonic X–H stretches were on average 2.6% from 12 measured ones, some of them on free surfaces. That failed our check, as it did no better between like cases than predicting no change. Against 10 measured levels of dangling bonds at Si and SiC under SiO₂, HSE06 was 0.58 eV off on average (28% of the gap). That failed our check, as it did no better between like cases than predicting no change. On Si its +1/0 levels were on average 0.31 eV too low (28%), and its 0/−1 levels 0.13 eV too high (12%). On SiC those of a C adatom over a second-layer C, which may not be the measured centre, were 2.01 eV too high (62%). On the hollow site, which was tried afterwards, its +1/0 level was 0.43 eV too low (13%), and its 0/−1 level 0.92 eV too high (28%). Against 46 measured levels of main-group defects in bulk crystals, placed in the middle of such stacks' channels, HSE06 gave a value for 43, and was 0.13 eV off on average (7% of the gap). That missed our marks, but beat predicting no change between like cases. Against 24 measured levels of transition metals placed likewise, HSE06 was 0.18 eV off on average (13% of the gap). That passed our check. Against 9 measured levels in insulators, which are less surely assigned, HSE06 gave a value for 7, and was 0.54 eV off on average (8% of the insulator's calculated gap), mostly too low. That missed our marks, but beat predicting no change between like cases. Against 36 measured valence offsets at insulators, HSE06 was 0.73 eV off on average (36% of their size), mostly too low. That missed our marks, but beat predicting no change between like cases. HSE06's isotropic hyperfine couplings were a median of 22% from 9 measured ones. That missed our marks, but beat predicting no change between like cases. For SiO₂ on the polar faces of 4H-SiC (model 4), the HSE06 barrier for holes from 4H-SiC into amorphous SiO₂, at its (0001) face, is 0.30 eV (11%) under the median of 4 laboratories' measurements, which span 1.1 eV. For SiO₂ on the polar faces of 4H-SiC (model 4), the HSE06 barrier for electrons from the valence edge of 4H-SiC into amorphous SiO₂, at its (0001) face, is 1.05 eV (18%) under one laboratory's measurement."], "members": [{"member": "2 F", "note": "In HSE06's charge +1 the passivant has left the defect's own atoms, and bonds to Si172 and H183. In HSE06's charge −1 the passivant has left the defect's own atoms, and bonds to Si172 and H183. In HSE06's charge −2 the passivant has left the defect's own atoms, and bonds to Si172 and Si214. In HSE06's charge +2, +1, 0 and −1 the named bond is still whole, and another has broken. Bare: In HSE06's charge +2 and +1 one of the stack's own H atoms has left its bond (C169–H183), which makes another defect. Its energy and levels include that reaction. With the passivant: In charge 0 the atoms ended in different forms in HSE06 and r²SCAN, so part of their difference is one of structure. With the passivant: In HSE06's charge +2, +1, 0 and −1 one of the stack's own H atoms has left its bond (C169–H183), which makes another defect. Its energy and levels include that reaction.", "HSE06": 0.26, "HISS": 0.45, "TASK": 0.42, "r²SCAN": -0.07}, {"member": "2 H", "note": "In HSE06 these two charges are never the lowest together. In HSE06's charge +4 the passivant has left the defect's own atoms, and bonds to O225 and O267. In HSE06's charge +3 the passivant has left the defect's own atoms, and bonds to O225 and O267. In HSE06's charge +4, +3, +2 and 0 the named bond is still whole, and another has broken. Bare: In HSE06's charge +2 and +1 one of the stack's own H atoms has left its bond (C169–H183), which makes another defect. Its energy and levels include that reaction. With the passivant: In charge +2 the atoms ended in different forms in HSE06 and r²SCAN, so part of their difference is one of structure. With the passivant: In HSE06's charge +4 and +3 one of the stack's own H atoms has left its bond (C169–H183), which makes another defect. Its energy and levels include that reaction.", "HSE06": -0.24, "HISS": 0.02, "TASK": -0.85, "r²SCAN": -0.6}, {"member": "Cl", "note": "In HSE06 these two charges are never the lowest together. In HSE06's charge +1 the passivant has left the defect's own atoms, and bonds to C152. In HSE06's charge 0 the passivant has left the defect's own atoms, and bonds to C152. In HSE06's charge −1 the passivant has left the defect's own atoms, and bonds to Si190. Bare: In HSE06's charge +2 and +1 one of the stack's own H atoms has left its bond (C169–H183), which makes another defect. Its energy and levels include that reaction. With the passivant: In HSE06's charge +1 and 0 one of the stack's own H atoms has left its bond (C169–H183), which makes another defect. Its energy and levels include that reaction.", "HSE06": 1.38, "HISS": 1.54, "TASK": 1.1, "r²SCAN": 1.0}, {"member": "F", "note": "In HSE06 these two charges are never the lowest together. In HSE06's charge +1 the passivant has left the defect's own atoms, and bonds to H183. In HSE06's charge 0 the passivant has left the defect's own atoms, and bonds to H183. In HSE06's charge −1 the passivant has left the defect's own atoms, and bonds to Si205. In HSE06's charge +1 and 0 the named bond is still whole, and another has broken. Bare: In HSE06's charge +2 and +1 one of the stack's own H atoms has left its bond (C169–H183), which makes another defect. Its energy and levels include that reaction. With the passivant: In HSE06's charge +1 and 0 one of the stack's own H atoms has left its bond (C169–H183), which makes another defect. Its energy and levels include that reaction.", "HSE06": 1.48, "HISS": 1.67, "TASK": 1.21, "r²SCAN": 1.06}, {"member": "H", "note": "In HSE06's charge +1 the passivant has left the defect's own atoms, and bonds to O233. In HSE06's charge 0 the passivant has left the defect's own atoms, and bonds to C153. In HSE06's charge 0 and −1 the named bond is still whole, and another has broken. Bare: In HSE06's charge +2 and +1 one of the stack's own H atoms has left its bond (C169–H183), which makes another defect. Its energy and levels include that reaction.", "HSE06": 1.69, "HISS": 1.83, "TASK": 0.96, "r²SCAN": 1.08}, {"member": "H and OH", "note": "In HSE06's charge −1 the passivant has left the defect's own atoms, and bonds to C153 and Si214. In HSE06's charge +2, −1 and −2 the named bond is still whole, and another has broken. Bare: In HSE06's charge +2 and +1 one of the stack's own H atoms has left its bond (C169–H183), which makes another defect. Its energy and levels include that reaction. With the passivant: In r²SCAN charge +2 lies 0.63 eV lower, by its relaxation alone, once the defect has moved to a site nearby, which isn't counted here. With the passivant: In charge 0 the atoms ended in different forms in HSE06 and r²SCAN, so part of their difference is one of structure. With the passivant: In HSE06's charge +2 and +1 one of the stack's own H atoms has left its bond (C169–H183), which makes another defect. Its energy and levels include that reaction.", "HSE06": 0.99, "HISS": 1.18, "TASK": 0.69, "r²SCAN": 0.72}, {"member": "N", "note": "In HSE06's charge +1 the passivant has left the defect's own atoms, and bonds to Si140, Si172 and Si173. In HSE06's charge 0 the passivant has left the defect's own atoms, and bonds to Si140, Si172 and Si173. In HSE06's charge +3, +2, +1, 0 and −1 the named bond is still whole, and another has broken. Bare: In HSE06's charge +2 and +1 one of the stack's own H atoms has left its bond (C169–H183), which makes another defect. Its energy and levels include that reaction. With the passivant: In HSE06 these atoms have left their sites in the clean stack, by up to 2.3 Å: in charge +1 and 0, C155. The energies and levels of such a charge include that rearrangement. With the passivant: In HSE06's charge +3, +2 and −1 one of the stack's own H atoms has left its bond (C169–H183), which makes another defect. Its energy and levels include that reaction.", "HSE06": 1.54, "HISS": 1.73, "TASK": 1.27, "r²SCAN": 1.12}, {"member": "NH", "note": "In HSE06's charge +1 and 0 the named bond is still whole, and another has broken. Bare: In HSE06's charge +2 and +1 one of the stack's own H atoms has left its bond (C169–H183), which makes another defect. Its energy and levels include that reaction. With the passivant: In HSE06's charge +2, +1 and 0 one of the stack's own H atoms has left its bond (C169–H183), which makes another defect. Its energy and levels include that reaction.", "HSE06": 0.58, "HISS": 0.99, "TASK": 0.3, "r²SCAN": 0.33}, {"member": "O", "note": "In HSE06 these two charges are never the lowest together. In HSE06's charge +2 the passivant has left the defect's own atoms, and bonds to Si140, Si172 and Si173. In HSE06's charge +1 the passivant has left the defect's own atoms, and bonds to Si140, Si172 and Si173. In HSE06's charge +2, +1 and 0 the named bond is still whole, and another has broken. Bare: In HSE06's charge +2 and +1 one of the stack's own H atoms has left its bond (C169–H183), which makes another defect. Its energy and levels include that reaction. With the passivant: In HSE06 these atoms have left their sites in the clean stack, by up to 2.2 Å: in charge +2 and +1, C155. The energies and levels of such a charge include that rearrangement. With the passivant: In HSE06's charge +2, +1 and 0 one of the stack's own H atoms has left its bond (C169–H183), which makes another defect. Its energy and levels include that reaction.", "HSE06": 0.61, "HISS": 1.23, "TASK": 0.32, "r²SCAN": 0.41}, {"member": "S", "note": "In HSE06 these two charges are never the lowest together. In HSE06's charge +2, +1 and 0 the named bond is still whole, and another has broken. Bare: In HSE06's charge +2 and +1 one of the stack's own H atoms has left its bond (C169–H183), which makes another defect. Its energy and levels include that reaction. With the passivant: In charge +1 the atoms ended in different forms in HSE06 and r²SCAN, so part of their difference is one of structure. With the passivant: In HSE06's charge +2 and 0 one of the stack's own H atoms has left its bond (C169–H183), which makes another defect. Its energy and levels include that reaction.", "HSE06": 0.13, "HISS": 0.43, "TASK": -0.42, "r²SCAN": -0.28}], "agreement": {"margin": 0.05, "HISS against HSE06": {"on_each_member's_sign": {"agree": 9, "disagree": 0, "too_close_to_tell": 1}, "on_each_pair's_order": {"agree": 42, "disagree": 0, "too_close_to_tell": 3}, "mean_difference": 0.265, "mean_absolute_difference_as_percent_of_the_mean_size": 29.8, "mean_absolute_difference_in_changes_between_members_as_percent_of_their_mean_size": 18.9}, "TASK against HSE06": {"on_each_member's_sign": {"agree": 9, "disagree": 1}, "on_each_pair's_order": {"agree": 39, "disagree": 5, "too_close_to_tell": 1}, "mean_difference": -0.342, "mean_absolute_difference_as_percent_of_the_mean_size": 42.0, "mean_absolute_difference_in_changes_between_members_as_percent_of_their_mean_size": 32.8}, "r²SCAN against HSE06": {"on_each_member's_sign": {"agree": 8, "disagree": 2}, "on_each_pair's_order": {"agree": 42, "disagree": 0, "too_close_to_tell": 3}, "mean_difference": -0.365, "mean_absolute_difference_as_percent_of_the_mean_size": 41.0, "mean_absolute_difference_in_changes_between_members_as_percent_of_their_mean_size": 16.3}}}, {"quantity": "the level 0/−1 with the passivant, in eV over the valence edge of 4H-SiC", "methods_and_checks": ["Plane-wave PAW DFT, with waves that fade out about a cutoff of 510 eV and end at 561, the one k-point (¼, ¼, ¼) and 0.01 eV of Gaussian smearing. The meta-GGA r²SCAN and the screened hybrid HSE06 each relaxed all the atoms, at a fixed lattice. The learned potential PET-MAD proposed the forms. Each defect is in its lowest held charge, and a group such as OH is whole unless a note says otherwise. A layer's band edges are calculated apart, in the same functional on a k-mesh, and lined up by the potential at its inner atoms. They are the bulk material's, and lack a thin layer's confinement, though a monolayer's are those of the lone sheet. A crystal's have r²SCAN's shift from spin–orbit coupling, which nothing else has, and a glass's lie in the tails of its bands. Against 10 measured activation energies of H₂'s reaction with dangling bonds and of the H's loss, with zero-point terms, HSE06 was 0.35 eV off on average (16% of their size). That missed our marks, but beat predicting no change between like cases. The others' mean misses were: HISS 0.36 eV (17%), r²SCAN 0.39 eV (18%). At the Si and Ge of a channel, its barriers counted from H₂ in the gas were on average 0.33 eV too low (21%), and its energies to free an H atom 0.48 eV too high (18%). Some of the measured barriers count from H₂ dissolved in the oxide, which could move that first error by 0.1 eV (6%) either way. Those are all in Si, SiGe, SiC or SiO₂, and no other material's, passivant's or step's energy was checked. r²SCAN's anharmonic X–H stretches were on average 2.6% from 12 measured ones, some of them on free surfaces. That failed our check, as it did no better between like cases than predicting no change. Against 10 measured levels of dangling bonds at Si and SiC under SiO₂, HSE06 was 0.58 eV off on average (28% of the gap). That failed our check, as it did no better between like cases than predicting no change. On Si its +1/0 levels were on average 0.31 eV too low (28%), and its 0/−1 levels 0.13 eV too high (12%). On SiC those of a C adatom over a second-layer C, which may not be the measured centre, were 2.01 eV too high (62%). On the hollow site, which was tried afterwards, its +1/0 level was 0.43 eV too low (13%), and its 0/−1 level 0.92 eV too high (28%). Against 46 measured levels of main-group defects in bulk crystals, placed in the middle of such stacks' channels, HSE06 gave a value for 43, and was 0.13 eV off on average (7% of the gap). That missed our marks, but beat predicting no change between like cases. Against 24 measured levels of transition metals placed likewise, HSE06 was 0.18 eV off on average (13% of the gap). That passed our check. Against 9 measured levels in insulators, which are less surely assigned, HSE06 gave a value for 7, and was 0.54 eV off on average (8% of the insulator's calculated gap), mostly too low. That missed our marks, but beat predicting no change between like cases. Against 36 measured valence offsets at insulators, HSE06 was 0.73 eV off on average (36% of their size), mostly too low. That missed our marks, but beat predicting no change between like cases. HSE06's isotropic hyperfine couplings were a median of 22% from 9 measured ones. That missed our marks, but beat predicting no change between like cases. For SiO₂ on the polar faces of 4H-SiC (model 4), the HSE06 barrier for holes from 4H-SiC into amorphous SiO₂, at its (0001) face, is 0.30 eV (11%) under the median of 4 laboratories' measurements, which span 1.1 eV. For SiO₂ on the polar faces of 4H-SiC (model 4), the HSE06 barrier for electrons from the valence edge of 4H-SiC into amorphous SiO₂, at its (0001) face, is 1.05 eV (18%) under one laboratory's measurement."], "members": [{"member": "2 F", "note": "In HSE06 these two charges are never the lowest together. In HSE06's charge +1 the passivant has left the defect's own atoms, and bonds to Si172 and H183. In HSE06's charge −1 the passivant has left the defect's own atoms, and bonds to Si172 and H183. In HSE06's charge −2 the passivant has left the defect's own atoms, and bonds to Si172 and Si214. In HSE06's charge +2, +1, 0 and −1 the named bond is still whole, and another has broken. Bare: In HSE06's charge +2 and +1 one of the stack's own H atoms has left its bond (C169–H183), which makes another defect. Its energy and levels include that reaction. With the passivant: In charge 0 the atoms ended in different forms in HSE06 and r²SCAN, so part of their difference is one of structure. With the passivant: In HSE06's charge +2, +1, 0 and −1 one of the stack's own H atoms has left its bond (C169–H183), which makes another defect. Its energy and levels include that reaction.", "HSE06": 1.97, "HISS": 2.42, "TASK": 1.08, "r²SCAN": 1.51}, {"member": "2 H", "note": "In HSE06 these two charges are never the lowest together. In HSE06's charge +4 the passivant has left the defect's own atoms, and bonds to O225 and O267. In HSE06's charge +3 the passivant has left the defect's own atoms, and bonds to O225 and O267. In HSE06's charge +4, +3, +2 and 0 the named bond is still whole, and another has broken. Bare: In HSE06's charge +2 and +1 one of the stack's own H atoms has left its bond (C169–H183), which makes another defect. Its energy and levels include that reaction. With the passivant: In charge +2 the atoms ended in different forms in HSE06 and r²SCAN, so part of their difference is one of structure. With the passivant: In HSE06's charge +4 and +3 one of the stack's own H atoms has left its bond (C169–H183), which makes another defect. Its energy and levels include that reaction.", "HSE06": 4.56, "HISS": 4.86, "TASK": 4.08, "r²SCAN": 3.93}, {"member": "Cl", "note": "In HSE06 these two charges are never the lowest together. In HSE06's charge +1 the passivant has left the defect's own atoms, and bonds to C152. In HSE06's charge 0 the passivant has left the defect's own atoms, and bonds to C152. In HSE06's charge −1 the passivant has left the defect's own atoms, and bonds to Si190. Bare: In HSE06's charge +2 and +1 one of the stack's own H atoms has left its bond (C169–H183), which makes another defect. Its energy and levels include that reaction. With the passivant: In HSE06's charge +1 and 0 one of the stack's own H atoms has left its bond (C169–H183), which makes another defect. Its energy and levels include that reaction.", "HSE06": 1.27, "HISS": 1.78, "TASK": 0.75, "r²SCAN": 0.84}, {"member": "F", "note": "In HSE06 these two charges are never the lowest together. In HSE06's charge +1 the passivant has left the defect's own atoms, and bonds to H183. In HSE06's charge 0 the passivant has left the defect's own atoms, and bonds to H183. In HSE06's charge −1 the passivant has left the defect's own atoms, and bonds to Si205. In HSE06's charge +1 and 0 the named bond is still whole, and another has broken. Bare: In HSE06's charge +2 and +1 one of the stack's own H atoms has left its bond (C169–H183), which makes another defect. Its energy and levels include that reaction. With the passivant: In HSE06's charge +1 and 0 one of the stack's own H atoms has left its bond (C169–H183), which makes another defect. Its energy and levels include that reaction.", "HSE06": 0.88, "HISS": 1.18, "TASK": 0.9, "r²SCAN": 0.46}, {"member": "H", "note": "In HSE06's charge +1 the passivant has left the defect's own atoms, and bonds to O233. In HSE06's charge 0 the passivant has left the defect's own atoms, and bonds to C153. In HSE06's charge 0 and −1 the named bond is still whole, and another has broken. Bare: In HSE06's charge +2 and +1 one of the stack's own H atoms has left its bond (C169–H183), which makes another defect. Its energy and levels include that reaction.", "HSE06": 2.27, "HISS": 2.67, "TASK": 1.98, "r²SCAN": 1.9}, {"member": "H and OH", "note": "In HSE06's charge −1 the passivant has left the defect's own atoms, and bonds to C153 and Si214. In HSE06's charge +2, −1 and −2 the named bond is still whole, and another has broken. Bare: In HSE06's charge +2 and +1 one of the stack's own H atoms has left its bond (C169–H183), which makes another defect. Its energy and levels include that reaction. With the passivant: In r²SCAN charge +2 lies 0.63 eV lower, by its relaxation alone, once the defect has moved to a site nearby, which isn't counted here. With the passivant: In charge 0 the atoms ended in different forms in HSE06 and r²SCAN, so part of their difference is one of structure. With the passivant: In HSE06's charge +2 and +1 one of the stack's own H atoms has left its bond (C169–H183), which makes another defect. Its energy and levels include that reaction.", "HSE06": 2.26, "HISS": 2.69, "TASK": 1.28, "r²SCAN": 1.51}, {"member": "N", "note": "In HSE06's charge +1 the passivant has left the defect's own atoms, and bonds to Si140, Si172 and Si173. In HSE06's charge 0 the passivant has left the defect's own atoms, and bonds to Si140, Si172 and Si173. In HSE06's charge +3, +2, +1, 0 and −1 the named bond is still whole, and another has broken. Bare: In HSE06's charge +2 and +1 one of the stack's own H atoms has left its bond (C169–H183), which makes another defect. Its energy and levels include that reaction. With the passivant: In HSE06 these atoms have left their sites in the clean stack, by up to 2.3 Å: in charge +1 and 0, C155. The energies and levels of such a charge include that rearrangement. With the passivant: In HSE06's charge +3, +2 and −1 one of the stack's own H atoms has left its bond (C169–H183), which makes another defect. Its energy and levels include that reaction.", "HSE06": 2.72, "HISS": 3.36, "TASK": 2.27, "r²SCAN": 2.33}, {"member": "S", "note": "In HSE06 these two charges are never the lowest together. In HSE06's charge +2, +1 and 0 the named bond is still whole, and another has broken. Bare: In HSE06's charge +2 and +1 one of the stack's own H atoms has left its bond (C169–H183), which makes another defect. Its energy and levels include that reaction. With the passivant: In charge +1 the atoms ended in different forms in HSE06 and r²SCAN, so part of their difference is one of structure. With the passivant: In HSE06's charge +2 and 0 one of the stack's own H atoms has left its bond (C169–H183), which makes another defect. Its energy and levels include that reaction.", "HSE06": 4.29, "HISS": 4.64, "TASK": 4.19, "r²SCAN": 3.83}], "agreement": {"margin": 0.05, "HISS against HSE06": {"on_each_member's_sign": {"agree": 8, "disagree": 0}, "on_each_pair's_order": {"agree": 27, "disagree": 0, "too_close_to_tell": 1}, "mean_difference": 0.422, "mean_absolute_difference_as_percent_of_the_mean_size": 16.7, "mean_absolute_difference_in_changes_between_members_as_percent_of_their_mean_size": 8.7}, "TASK against HSE06": {"on_each_member's_sign": {"agree": 8, "disagree": 0}, "on_each_pair's_order": {"agree": 25, "disagree": 2, "too_close_to_tell": 1}, "mean_difference": -0.461, "mean_absolute_difference_as_percent_of_the_mean_size": 18.4, "mean_absolute_difference_in_changes_between_members_as_percent_of_their_mean_size": 27.1}, "r²SCAN against HSE06": {"on_each_member's_sign": {"agree": 8, "disagree": 0}, "on_each_pair's_order": {"agree": 26, "disagree": 0, "too_close_to_tell": 2}, "mean_difference": -0.489, "mean_absolute_difference_as_percent_of_the_mean_size": 19.3, "mean_absolute_difference_in_changes_between_members_as_percent_of_their_mean_size": 9.3}}}, {"quantity": "the level 0/−2 with the passivant, in eV over the valence edge of 4H-SiC", "methods_and_checks": ["Plane-wave PAW DFT, with waves that fade out about a cutoff of 510 eV and end at 561, the one k-point (¼, ¼, ¼) and 0.01 eV of Gaussian smearing. The meta-GGA r²SCAN and the screened hybrid HSE06 each relaxed all the atoms, at a fixed lattice. The learned potential PET-MAD proposed the forms. Each defect is in its lowest held charge, and a group such as OH is whole unless a note says otherwise. A layer's band edges are calculated apart, in the same functional on a k-mesh, and lined up by the potential at its inner atoms. They are the bulk material's, and lack a thin layer's confinement, though a monolayer's are those of the lone sheet. A crystal's have r²SCAN's shift from spin–orbit coupling, which nothing else has, and a glass's lie in the tails of its bands. Against 10 measured activation energies of H₂'s reaction with dangling bonds and of the H's loss, with zero-point terms, HSE06 was 0.35 eV off on average (16% of their size). That missed our marks, but beat predicting no change between like cases. The others' mean misses were: HISS 0.36 eV (17%), r²SCAN 0.39 eV (18%). At the Si and Ge of a channel, its barriers counted from H₂ in the gas were on average 0.33 eV too low (21%), and its energies to free an H atom 0.48 eV too high (18%). Some of the measured barriers count from H₂ dissolved in the oxide, which could move that first error by 0.1 eV (6%) either way. Those are all in Si, SiGe, SiC or SiO₂, and no other material's, passivant's or step's energy was checked. r²SCAN's anharmonic X–H stretches were on average 2.6% from 12 measured ones, some of them on free surfaces. That failed our check, as it did no better between like cases than predicting no change. Against 10 measured levels of dangling bonds at Si and SiC under SiO₂, HSE06 was 0.58 eV off on average (28% of the gap). That failed our check, as it did no better between like cases than predicting no change. On Si its +1/0 levels were on average 0.31 eV too low (28%), and its 0/−1 levels 0.13 eV too high (12%). On SiC those of a C adatom over a second-layer C, which may not be the measured centre, were 2.01 eV too high (62%). On the hollow site, which was tried afterwards, its +1/0 level was 0.43 eV too low (13%), and its 0/−1 level 0.92 eV too high (28%). Against 46 measured levels of main-group defects in bulk crystals, placed in the middle of such stacks' channels, HSE06 gave a value for 43, and was 0.13 eV off on average (7% of the gap). That missed our marks, but beat predicting no change between like cases. Against 24 measured levels of transition metals placed likewise, HSE06 was 0.18 eV off on average (13% of the gap). That passed our check. Against 9 measured levels in insulators, which are less surely assigned, HSE06 gave a value for 7, and was 0.54 eV off on average (8% of the insulator's calculated gap), mostly too low. That missed our marks, but beat predicting no change between like cases. Against 36 measured valence offsets at insulators, HSE06 was 0.73 eV off on average (36% of their size), mostly too low. That missed our marks, but beat predicting no change between like cases. HSE06's isotropic hyperfine couplings were a median of 22% from 9 measured ones. That missed our marks, but beat predicting no change between like cases. For SiO₂ on the polar faces of 4H-SiC (model 4), the HSE06 barrier for holes from 4H-SiC into amorphous SiO₂, at its (0001) face, is 0.30 eV (11%) under the median of 4 laboratories' measurements, which span 1.1 eV. For SiO₂ on the polar faces of 4H-SiC (model 4), the HSE06 barrier for electrons from the valence edge of 4H-SiC into amorphous SiO₂, at its (0001) face, is 1.05 eV (18%) under one laboratory's measurement."], "members": [{"member": "2 F", "note": "In HSE06's charge +1 the passivant has left the defect's own atoms, and bonds to Si172 and H183. In HSE06's charge −1 the passivant has left the defect's own atoms, and bonds to Si172 and H183. In HSE06's charge −2 the passivant has left the defect's own atoms, and bonds to Si172 and Si214. In HSE06's charge +2, +1, 0 and −1 the named bond is still whole, and another has broken. Bare: In HSE06's charge +2 and +1 one of the stack's own H atoms has left its bond (C169–H183), which makes another defect. Its energy and levels include that reaction. With the passivant: In charge 0 the atoms ended in different forms in HSE06 and r²SCAN, so part of their difference is one of structure. With the passivant: In HSE06's charge +2, +1, 0 and −1 one of the stack's own H atoms has left its bond (C169–H183), which makes another defect. Its energy and levels include that reaction.", "HSE06": 1.81, "HISS": 2.21, "TASK": 1.25, "r²SCAN": 1.36}, {"member": "2 H", "note": "In HSE06's charge +4 the passivant has left the defect's own atoms, and bonds to O225 and O267. In HSE06's charge +3 the passivant has left the defect's own atoms, and bonds to O225 and O267. In HSE06's charge +4, +3, +2 and 0 the named bond is still whole, and another has broken. Bare: In HSE06's charge +2 and +1 one of the stack's own H atoms has left its bond (C169–H183), which makes another defect. Its energy and levels include that reaction. With the passivant: In charge +2 the atoms ended in different forms in HSE06 and r²SCAN, so part of their difference is one of structure. With the passivant: In HSE06's charge +4 and +3 one of the stack's own H atoms has left its bond (C169–H183), which makes another defect. Its energy and levels include that reaction.", "HSE06": 3.59, "HISS": 3.97, "TASK": 3.16, "r²SCAN": 3.07}, {"member": "S", "note": "In HSE06's charge +2, +1 and 0 the named bond is still whole, and another has broken. Bare: In HSE06's charge +2 and +1 one of the stack's own H atoms has left its bond (C169–H183), which makes another defect. Its energy and levels include that reaction. With the passivant: In charge +1 the atoms ended in different forms in HSE06 and r²SCAN, so part of their difference is one of structure. With the passivant: In HSE06's charge +2 and 0 one of the stack's own H atoms has left its bond (C169–H183), which makes another defect. Its energy and levels include that reaction.", "HSE06": 3.92, "HISS": 4.34, "TASK": 3.65, "r²SCAN": 3.46}], "agreement": {"margin": 0.05, "HISS against HSE06": {"on_each_member's_sign": {"agree": 3, "disagree": 0}, "on_each_pair's_order": {"agree": 3, "disagree": 0}, "mean_difference": 0.4, "mean_absolute_difference_as_percent_of_the_mean_size": 12.9, "mean_absolute_difference_in_changes_between_members_as_percent_of_their_mean_size": 1.9}, "TASK against HSE06": {"on_each_member's_sign": {"agree": 3, "disagree": 0}, "on_each_pair's_order": {"agree": 3, "disagree": 0}, "mean_difference": -0.42, "mean_absolute_difference_as_percent_of_the_mean_size": 13.5, "mean_absolute_difference_in_changes_between_members_as_percent_of_their_mean_size": 13.7}, "r²SCAN against HSE06": {"on_each_member's_sign": {"agree": 3, "disagree": 0}, "on_each_pair's_order": {"agree": 3, "disagree": 0}, "mean_difference": -0.477, "mean_absolute_difference_as_percent_of_the_mean_size": 15.3, "mean_absolute_difference_in_changes_between_members_as_percent_of_their_mean_size": 3.3}}}, {"quantity": "the level −1/−2 with the passivant, in eV over the valence edge of 4H-SiC", "methods_and_checks": ["Plane-wave PAW DFT, with waves that fade out about a cutoff of 510 eV and end at 561, the one k-point (¼, ¼, ¼) and 0.01 eV of Gaussian smearing. The meta-GGA r²SCAN and the screened hybrid HSE06 each relaxed all the atoms, at a fixed lattice. The learned potential PET-MAD proposed the forms. Each defect is in its lowest held charge, and a group such as OH is whole unless a note says otherwise. A layer's band edges are calculated apart, in the same functional on a k-mesh, and lined up by the potential at its inner atoms. They are the bulk material's, and lack a thin layer's confinement, though a monolayer's are those of the lone sheet. A crystal's have r²SCAN's shift from spin–orbit coupling, which nothing else has, and a glass's lie in the tails of its bands. Against 10 measured activation energies of H₂'s reaction with dangling bonds and of the H's loss, with zero-point terms, HSE06 was 0.35 eV off on average (16% of their size). That missed our marks, but beat predicting no change between like cases. The others' mean misses were: HISS 0.36 eV (17%), r²SCAN 0.39 eV (18%). At the Si and Ge of a channel, its barriers counted from H₂ in the gas were on average 0.33 eV too low (21%), and its energies to free an H atom 0.48 eV too high (18%). Some of the measured barriers count from H₂ dissolved in the oxide, which could move that first error by 0.1 eV (6%) either way. Those are all in Si, SiGe, SiC or SiO₂, and no other material's, passivant's or step's energy was checked. r²SCAN's anharmonic X–H stretches were on average 2.6% from 12 measured ones, some of them on free surfaces. That failed our check, as it did no better between like cases than predicting no change. Against 10 measured levels of dangling bonds at Si and SiC under SiO₂, HSE06 was 0.58 eV off on average (28% of the gap). That failed our check, as it did no better between like cases than predicting no change. On Si its +1/0 levels were on average 0.31 eV too low (28%), and its 0/−1 levels 0.13 eV too high (12%). On SiC those of a C adatom over a second-layer C, which may not be the measured centre, were 2.01 eV too high (62%). On the hollow site, which was tried afterwards, its +1/0 level was 0.43 eV too low (13%), and its 0/−1 level 0.92 eV too high (28%). Against 46 measured levels of main-group defects in bulk crystals, placed in the middle of such stacks' channels, HSE06 gave a value for 43, and was 0.13 eV off on average (7% of the gap). That missed our marks, but beat predicting no change between like cases. Against 24 measured levels of transition metals placed likewise, HSE06 was 0.18 eV off on average (13% of the gap). That passed our check. Against 9 measured levels in insulators, which are less surely assigned, HSE06 gave a value for 7, and was 0.54 eV off on average (8% of the insulator's calculated gap), mostly too low. That missed our marks, but beat predicting no change between like cases. Against 36 measured valence offsets at insulators, HSE06 was 0.73 eV off on average (36% of their size), mostly too low. That missed our marks, but beat predicting no change between like cases. HSE06's isotropic hyperfine couplings were a median of 22% from 9 measured ones. That missed our marks, but beat predicting no change between like cases. For SiO₂ on the polar faces of 4H-SiC (model 4), the HSE06 barrier for holes from 4H-SiC into amorphous SiO₂, at its (0001) face, is 0.30 eV (11%) under the median of 4 laboratories' measurements, which span 1.1 eV. For SiO₂ on the polar faces of 4H-SiC (model 4), the HSE06 barrier for electrons from the valence edge of 4H-SiC into amorphous SiO₂, at its (0001) face, is 1.05 eV (18%) under one laboratory's measurement."], "members": [{"member": "2 F", "note": "In HSE06 these two charges are never the lowest together. In HSE06's charge +1 the passivant has left the defect's own atoms, and bonds to Si172 and H183. In HSE06's charge −1 the passivant has left the defect's own atoms, and bonds to Si172 and H183. In HSE06's charge −2 the passivant has left the defect's own atoms, and bonds to Si172 and Si214. In HSE06's charge +2, +1, 0 and −1 the named bond is still whole, and another has broken. Bare: In HSE06's charge +2 and +1 one of the stack's own H atoms has left its bond (C169–H183), which makes another defect. Its energy and levels include that reaction. With the passivant: In charge 0 the atoms ended in different forms in HSE06 and r²SCAN, so part of their difference is one of structure. With the passivant: In HSE06's charge +2, +1, 0 and −1 one of the stack's own H atoms has left its bond (C169–H183), which makes another defect. Its energy and levels include that reaction.", "HSE06": 1.65, "HISS": 2.0, "TASK": 1.41, "r²SCAN": 1.22}, {"member": "2 H", "note": "In HSE06 these two charges are never the lowest together. In HSE06's charge +4 the passivant has left the defect's own atoms, and bonds to O225 and O267. In HSE06's charge +3 the passivant has left the defect's own atoms, and bonds to O225 and O267. In HSE06's charge +4, +3, +2 and 0 the named bond is still whole, and another has broken. Bare: In HSE06's charge +2 and +1 one of the stack's own H atoms has left its bond (C169–H183), which makes another defect. Its energy and levels include that reaction. With the passivant: In charge +2 the atoms ended in different forms in HSE06 and r²SCAN, so part of their difference is one of structure. With the passivant: In HSE06's charge +4 and +3 one of the stack's own H atoms has left its bond (C169–H183), which makes another defect. Its energy and levels include that reaction.", "HSE06": 2.62, "HISS": 3.09, "TASK": 2.24, "r²SCAN": 2.22}, {"member": "H and OH", "note": "In HSE06's charge −1 the passivant has left the defect's own atoms, and bonds to C153 and Si214. In HSE06's charge +2, −1 and −2 the named bond is still whole, and another has broken. Bare: In HSE06's charge +2 and +1 one of the stack's own H atoms has left its bond (C169–H183), which makes another defect. Its energy and levels include that reaction. With the passivant: In r²SCAN charge +2 lies 0.63 eV lower, by its relaxation alone, once the defect has moved to a site nearby, which isn't counted here. With the passivant: In charge 0 the atoms ended in different forms in HSE06 and r²SCAN, so part of their difference is one of structure. With the passivant: In HSE06's charge +2 and +1 one of the stack's own H atoms has left its bond (C169–H183), which makes another defect. Its energy and levels include that reaction.", "HSE06": 2.69, "HISS": 3.12, "TASK": 2.4, "r²SCAN": 2.31}, {"member": "S", "note": "In HSE06 these two charges are never the lowest together. In HSE06's charge +2, +1 and 0 the named bond is still whole, and another has broken. Bare: In HSE06's charge +2 and +1 one of the stack's own H atoms has left its bond (C169–H183), which makes another defect. Its energy and levels include that reaction. With the passivant: In charge +1 the atoms ended in different forms in HSE06 and r²SCAN, so part of their difference is one of structure. With the passivant: In HSE06's charge +2 and 0 one of the stack's own H atoms has left its bond (C169–H183), which makes another defect. Its energy and levels include that reaction.", "HSE06": 3.56, "HISS": 4.04, "TASK": 3.1, "r²SCAN": 3.1}], "agreement": {"margin": 0.05, "HISS against HSE06": {"on_each_member's_sign": {"agree": 4, "disagree": 0}, "on_each_pair's_order": {"agree": 5, "disagree": 0, "too_close_to_tell": 1}, "mean_difference": 0.432, "mean_absolute_difference_as_percent_of_the_mean_size": 16.4, "mean_absolute_difference_in_changes_between_members_as_percent_of_their_mean_size": 7.4}, "TASK against HSE06": {"on_each_member's_sign": {"agree": 4, "disagree": 0}, "on_each_pair's_order": {"agree": 6, "disagree": 0}, "mean_difference": -0.342, "mean_absolute_difference_as_percent_of_the_mean_size": 13.0, "mean_absolute_difference_in_changes_between_members_as_percent_of_their_mean_size": 12.9}, "r²SCAN against HSE06": {"on_each_member's_sign": {"agree": 4, "disagree": 0}, "on_each_pair's_order": {"agree": 6, "disagree": 0}, "mean_difference": -0.417, "mean_absolute_difference_as_percent_of_the_mean_size": 15.9, "mean_absolute_difference_in_changes_between_members_as_percent_of_their_mean_size": 4.7}}}, {"quantity": "the level +3/+2 with the passivant, in eV over the valence edge of 4H-SiC", "methods_and_checks": ["Plane-wave PAW DFT, with waves that fade out about a cutoff of 510 eV and end at 561, the one k-point (¼, ¼, ¼) and 0.01 eV of Gaussian smearing. The meta-GGA r²SCAN and the screened hybrid HSE06 each relaxed all the atoms, at a fixed lattice. The learned potential PET-MAD proposed the forms. Each defect is in its lowest held charge, and a group such as OH is whole unless a note says otherwise. A layer's band edges are calculated apart, in the same functional on a k-mesh, and lined up by the potential at its inner atoms. They are the bulk material's, and lack a thin layer's confinement, though a monolayer's are those of the lone sheet. A crystal's have r²SCAN's shift from spin–orbit coupling, which nothing else has, and a glass's lie in the tails of its bands. Against 10 measured activation energies of H₂'s reaction with dangling bonds and of the H's loss, with zero-point terms, HSE06 was 0.35 eV off on average (16% of their size). That missed our marks, but beat predicting no change between like cases. The others' mean misses were: HISS 0.36 eV (17%), r²SCAN 0.39 eV (18%). At the Si and Ge of a channel, its barriers counted from H₂ in the gas were on average 0.33 eV too low (21%), and its energies to free an H atom 0.48 eV too high (18%). Some of the measured barriers count from H₂ dissolved in the oxide, which could move that first error by 0.1 eV (6%) either way. Those are all in Si, SiGe, SiC or SiO₂, and no other material's, passivant's or step's energy was checked. r²SCAN's anharmonic X–H stretches were on average 2.6% from 12 measured ones, some of them on free surfaces. That failed our check, as it did no better between like cases than predicting no change. Against 10 measured levels of dangling bonds at Si and SiC under SiO₂, HSE06 was 0.58 eV off on average (28% of the gap). That failed our check, as it did no better between like cases than predicting no change. On Si its +1/0 levels were on average 0.31 eV too low (28%), and its 0/−1 levels 0.13 eV too high (12%). On SiC those of a C adatom over a second-layer C, which may not be the measured centre, were 2.01 eV too high (62%). On the hollow site, which was tried afterwards, its +1/0 level was 0.43 eV too low (13%), and its 0/−1 level 0.92 eV too high (28%). Against 46 measured levels of main-group defects in bulk crystals, placed in the middle of such stacks' channels, HSE06 gave a value for 43, and was 0.13 eV off on average (7% of the gap). That missed our marks, but beat predicting no change between like cases. Against 24 measured levels of transition metals placed likewise, HSE06 was 0.18 eV off on average (13% of the gap). That passed our check. Against 9 measured levels in insulators, which are less surely assigned, HSE06 gave a value for 7, and was 0.54 eV off on average (8% of the insulator's calculated gap), mostly too low. That missed our marks, but beat predicting no change between like cases. Against 36 measured valence offsets at insulators, HSE06 was 0.73 eV off on average (36% of their size), mostly too low. That missed our marks, but beat predicting no change between like cases. HSE06's isotropic hyperfine couplings were a median of 22% from 9 measured ones. That missed our marks, but beat predicting no change between like cases. For SiO₂ on the polar faces of 4H-SiC (model 4), the HSE06 barrier for holes from 4H-SiC into amorphous SiO₂, at its (0001) face, is 0.30 eV (11%) under the median of 4 laboratories' measurements, which span 1.1 eV. For SiO₂ on the polar faces of 4H-SiC (model 4), the HSE06 barrier for electrons from the valence edge of 4H-SiC into amorphous SiO₂, at its (0001) face, is 1.05 eV (18%) under one laboratory's measurement."], "members": [{"member": "2 H", "note": "In HSE06 these two charges are never the lowest together. In HSE06's charge +4 the passivant has left the defect's own atoms, and bonds to O225 and O267. In HSE06's charge +3 the passivant has left the defect's own atoms, and bonds to O225 and O267. In HSE06's charge +4, +3, +2 and 0 the named bond is still whole, and another has broken. Bare: In HSE06's charge +2 and +1 one of the stack's own H atoms has left its bond (C169–H183), which makes another defect. Its energy and levels include that reaction. With the passivant: In charge +2 the atoms ended in different forms in HSE06 and r²SCAN, so part of their difference is one of structure. With the passivant: In HSE06's charge +4 and +3 one of the stack's own H atoms has left its bond (C169–H183), which makes another defect. Its energy and levels include that reaction.", "HSE06": -2.06, "HISS": -1.87, "TASK": -2.76, "r²SCAN": -2.53}, {"member": "N", "note": "In HSE06's charge +1 the passivant has left the defect's own atoms, and bonds to Si140, Si172 and Si173. In HSE06's charge 0 the passivant has left the defect's own atoms, and bonds to Si140, Si172 and Si173. In HSE06's charge +3, +2, +1, 0 and −1 the named bond is still whole, and another has broken. Bare: In HSE06's charge +2 and +1 one of the stack's own H atoms has left its bond (C169–H183), which makes another defect. Its energy and levels include that reaction. With the passivant: In HSE06 these atoms have left their sites in the clean stack, by up to 2.3 Å: in charge +1 and 0, C155. The energies and levels of such a charge include that rearrangement. With the passivant: In HSE06's charge +3, +2 and −1 one of the stack's own H atoms has left its bond (C169–H183), which makes another defect. Its energy and levels include that reaction.", "HSE06": -0.6, "HISS": -0.55, "TASK": -0.95}], "agreement": {"margin": 0.05, "HISS against HSE06": {"on_each_member's_sign": {"agree": 2, "disagree": 0}, "on_each_pair's_order": {"agree": 1, "disagree": 0}, "mean_difference": 0.12, "mean_absolute_difference_as_percent_of_the_mean_size": 9.0, "mean_absolute_difference_in_changes_between_members_as_percent_of_their_mean_size": 9.6}, "TASK against HSE06": {"on_each_member's_sign": {"agree": 2, "disagree": 0}, "on_each_pair's_order": {"agree": 1, "disagree": 0}, "mean_difference": -0.525, "mean_absolute_difference_as_percent_of_the_mean_size": 39.5, "mean_absolute_difference_in_changes_between_members_as_percent_of_their_mean_size": 24.0}}}, {"quantity": "the level +2/0 with the passivant, in eV over the valence edge of 4H-SiC", "methods_and_checks": ["Plane-wave PAW DFT, with waves that fade out about a cutoff of 510 eV and end at 561, the one k-point (¼, ¼, ¼) and 0.01 eV of Gaussian smearing. The meta-GGA r²SCAN and the screened hybrid HSE06 each relaxed all the atoms, at a fixed lattice. The learned potential PET-MAD proposed the forms. Each defect is in its lowest held charge, and a group such as OH is whole unless a note says otherwise. A layer's band edges are calculated apart, in the same functional on a k-mesh, and lined up by the potential at its inner atoms. They are the bulk material's, and lack a thin layer's confinement, though a monolayer's are those of the lone sheet. A crystal's have r²SCAN's shift from spin–orbit coupling, which nothing else has, and a glass's lie in the tails of its bands. Against 10 measured activation energies of H₂'s reaction with dangling bonds and of the H's loss, with zero-point terms, HSE06 was 0.35 eV off on average (16% of their size). That missed our marks, but beat predicting no change between like cases. The others' mean misses were: HISS 0.36 eV (17%), r²SCAN 0.39 eV (18%). At the Si and Ge of a channel, its barriers counted from H₂ in the gas were on average 0.33 eV too low (21%), and its energies to free an H atom 0.48 eV too high (18%). Some of the measured barriers count from H₂ dissolved in the oxide, which could move that first error by 0.1 eV (6%) either way. Those are all in Si, SiGe, SiC or SiO₂, and no other material's, passivant's or step's energy was checked. r²SCAN's anharmonic X–H stretches were on average 2.6% from 12 measured ones, some of them on free surfaces. That failed our check, as it did no better between like cases than predicting no change. Against 10 measured levels of dangling bonds at Si and SiC under SiO₂, HSE06 was 0.58 eV off on average (28% of the gap). That failed our check, as it did no better between like cases than predicting no change. On Si its +1/0 levels were on average 0.31 eV too low (28%), and its 0/−1 levels 0.13 eV too high (12%). On SiC those of a C adatom over a second-layer C, which may not be the measured centre, were 2.01 eV too high (62%). On the hollow site, which was tried afterwards, its +1/0 level was 0.43 eV too low (13%), and its 0/−1 level 0.92 eV too high (28%). Against 46 measured levels of main-group defects in bulk crystals, placed in the middle of such stacks' channels, HSE06 gave a value for 43, and was 0.13 eV off on average (7% of the gap). That missed our marks, but beat predicting no change between like cases. Against 24 measured levels of transition metals placed likewise, HSE06 was 0.18 eV off on average (13% of the gap). That passed our check. Against 9 measured levels in insulators, which are less surely assigned, HSE06 gave a value for 7, and was 0.54 eV off on average (8% of the insulator's calculated gap), mostly too low. That missed our marks, but beat predicting no change between like cases. Against 36 measured valence offsets at insulators, HSE06 was 0.73 eV off on average (36% of their size), mostly too low. That missed our marks, but beat predicting no change between like cases. HSE06's isotropic hyperfine couplings were a median of 22% from 9 measured ones. That missed our marks, but beat predicting no change between like cases. For SiO₂ on the polar faces of 4H-SiC (model 4), the HSE06 barrier for holes from 4H-SiC into amorphous SiO₂, at its (0001) face, is 0.30 eV (11%) under the median of 4 laboratories' measurements, which span 1.1 eV. For SiO₂ on the polar faces of 4H-SiC (model 4), the HSE06 barrier for electrons from the valence edge of 4H-SiC into amorphous SiO₂, at its (0001) face, is 1.05 eV (18%) under one laboratory's measurement."], "members": [{"member": "2 H", "note": "In HSE06's charge +4 the passivant has left the defect's own atoms, and bonds to O225 and O267. In HSE06's charge +3 the passivant has left the defect's own atoms, and bonds to O225 and O267. In HSE06's charge +4, +3, +2 and 0 the named bond is still whole, and another has broken. Bare: In HSE06's charge +2 and +1 one of the stack's own H atoms has left its bond (C169–H183), which makes another defect. Its energy and levels include that reaction. With the passivant: In charge +2 the atoms ended in different forms in HSE06 and r²SCAN, so part of their difference is one of structure. With the passivant: In HSE06's charge +4 and +3 one of the stack's own H atoms has left its bond (C169–H183), which makes another defect. Its energy and levels include that reaction.", "HSE06": 0.42, "HISS": 0.59, "TASK": -0.16, "r²SCAN": -0.01}, {"member": "O", "note": "In HSE06's charge +2 the passivant has left the defect's own atoms, and bonds to Si140, Si172 and Si173. In HSE06's charge +1 the passivant has left the defect's own atoms, and bonds to Si140, Si172 and Si173. In HSE06's charge +2, +1 and 0 the named bond is still whole, and another has broken. Bare: In HSE06's charge +2 and +1 one of the stack's own H atoms has left its bond (C169–H183), which makes another defect. Its energy and levels include that reaction. With the passivant: In HSE06 these atoms have left their sites in the clean stack, by up to 2.2 Å: in charge +2 and +1, C155. The energies and levels of such a charge include that rearrangement. With the passivant: In HSE06's charge +2, +1 and 0 one of the stack's own H atoms has left its bond (C169–H183), which makes another defect. Its energy and levels include that reaction.", "HSE06": 0.81, "HISS": 1.19, "TASK": 0.54, "r²SCAN": 0.51}, {"member": "S", "note": "In HSE06's charge +2, +1 and 0 the named bond is still whole, and another has broken. Bare: In HSE06's charge +2 and +1 one of the stack's own H atoms has left its bond (C169–H183), which makes another defect. Its energy and levels include that reaction. With the passivant: In charge +1 the atoms ended in different forms in HSE06 and r²SCAN, so part of their difference is one of structure. With the passivant: In HSE06's charge +2 and 0 one of the stack's own H atoms has left its bond (C169–H183), which makes another defect. Its energy and levels include that reaction.", "HSE06": 0.18, "HISS": 0.42, "TASK": -0.25, "r²SCAN": -0.26}], "agreement": {"margin": 0.05, "HISS against HSE06": {"on_each_member's_sign": {"agree": 3, "disagree": 0}, "on_each_pair's_order": {"agree": 3, "disagree": 0}, "mean_difference": 0.263, "mean_absolute_difference_as_percent_of_the_mean_size": 56.0, "mean_absolute_difference_in_changes_between_members_as_percent_of_their_mean_size": 33.3}, "TASK against HSE06": {"on_each_member's_sign": {"agree": 1, "disagree": 2}, "on_each_pair's_order": {"agree": 3, "disagree": 0}, "mean_difference": -0.427, "mean_absolute_difference_as_percent_of_the_mean_size": 90.8, "mean_absolute_difference_in_changes_between_members_as_percent_of_their_mean_size": 49.2}, "r²SCAN against HSE06": {"on_each_member's_sign": {"agree": 1, "disagree": 1, "too_close_to_tell": 1}, "on_each_pair's_order": {"agree": 3, "disagree": 0}, "mean_difference": -0.39, "mean_absolute_difference_as_percent_of_the_mean_size": 83.0, "mean_absolute_difference_in_changes_between_members_as_percent_of_their_mean_size": 22.2}}}, {"quantity": "the level +1/−1 with the passivant, in eV over the valence edge of 4H-SiC", "methods_and_checks": ["Plane-wave PAW DFT, with waves that fade out about a cutoff of 510 eV and end at 561, the one k-point (¼, ¼, ¼) and 0.01 eV of Gaussian smearing. The meta-GGA r²SCAN and the screened hybrid HSE06 each relaxed all the atoms, at a fixed lattice. The learned potential PET-MAD proposed the forms. Each defect is in its lowest held charge, and a group such as OH is whole unless a note says otherwise. A layer's band edges are calculated apart, in the same functional on a k-mesh, and lined up by the potential at its inner atoms. They are the bulk material's, and lack a thin layer's confinement, though a monolayer's are those of the lone sheet. A crystal's have r²SCAN's shift from spin–orbit coupling, which nothing else has, and a glass's lie in the tails of its bands. Against 10 measured activation energies of H₂'s reaction with dangling bonds and of the H's loss, with zero-point terms, HSE06 was 0.35 eV off on average (16% of their size). That missed our marks, but beat predicting no change between like cases. The others' mean misses were: HISS 0.36 eV (17%), r²SCAN 0.39 eV (18%). At the Si and Ge of a channel, its barriers counted from H₂ in the gas were on average 0.33 eV too low (21%), and its energies to free an H atom 0.48 eV too high (18%). Some of the measured barriers count from H₂ dissolved in the oxide, which could move that first error by 0.1 eV (6%) either way. Those are all in Si, SiGe, SiC or SiO₂, and no other material's, passivant's or step's energy was checked. r²SCAN's anharmonic X–H stretches were on average 2.6% from 12 measured ones, some of them on free surfaces. That failed our check, as it did no better between like cases than predicting no change. Against 10 measured levels of dangling bonds at Si and SiC under SiO₂, HSE06 was 0.58 eV off on average (28% of the gap). That failed our check, as it did no better between like cases than predicting no change. On Si its +1/0 levels were on average 0.31 eV too low (28%), and its 0/−1 levels 0.13 eV too high (12%). On SiC those of a C adatom over a second-layer C, which may not be the measured centre, were 2.01 eV too high (62%). On the hollow site, which was tried afterwards, its +1/0 level was 0.43 eV too low (13%), and its 0/−1 level 0.92 eV too high (28%). Against 46 measured levels of main-group defects in bulk crystals, placed in the middle of such stacks' channels, HSE06 gave a value for 43, and was 0.13 eV off on average (7% of the gap). That missed our marks, but beat predicting no change between like cases. Against 24 measured levels of transition metals placed likewise, HSE06 was 0.18 eV off on average (13% of the gap). That passed our check. Against 9 measured levels in insulators, which are less surely assigned, HSE06 gave a value for 7, and was 0.54 eV off on average (8% of the insulator's calculated gap), mostly too low. That missed our marks, but beat predicting no change between like cases. Against 36 measured valence offsets at insulators, HSE06 was 0.73 eV off on average (36% of their size), mostly too low. That missed our marks, but beat predicting no change between like cases. HSE06's isotropic hyperfine couplings were a median of 22% from 9 measured ones. That missed our marks, but beat predicting no change between like cases. For SiO₂ on the polar faces of 4H-SiC (model 4), the HSE06 barrier for holes from 4H-SiC into amorphous SiO₂, at its (0001) face, is 0.30 eV (11%) under the median of 4 laboratories' measurements, which span 1.1 eV. For SiO₂ on the polar faces of 4H-SiC (model 4), the HSE06 barrier for electrons from the valence edge of 4H-SiC into amorphous SiO₂, at its (0001) face, is 1.05 eV (18%) under one laboratory's measurement."], "members": [{"member": "Cl", "note": "In HSE06's charge +1 the passivant has left the defect's own atoms, and bonds to C152. In HSE06's charge 0 the passivant has left the defect's own atoms, and bonds to C152. In HSE06's charge −1 the passivant has left the defect's own atoms, and bonds to Si190. Bare: In HSE06's charge +2 and +1 one of the stack's own H atoms has left its bond (C169–H183), which makes another defect. Its energy and levels include that reaction. With the passivant: In HSE06's charge +1 and 0 one of the stack's own H atoms has left its bond (C169–H183), which makes another defect. Its energy and levels include that reaction.", "HSE06": 1.32, "HISS": 1.66, "TASK": 0.93, "r²SCAN": 0.92}, {"member": "F", "note": "In HSE06's charge +1 the passivant has left the defect's own atoms, and bonds to H183. In HSE06's charge 0 the passivant has left the defect's own atoms, and bonds to H183. In HSE06's charge −1 the passivant has left the defect's own atoms, and bonds to Si205. In HSE06's charge +1 and 0 the named bond is still whole, and another has broken. Bare: In HSE06's charge +2 and +1 one of the stack's own H atoms has left its bond (C169–H183), which makes another defect. Its energy and levels include that reaction. With the passivant: In HSE06's charge +1 and 0 one of the stack's own H atoms has left its bond (C169–H183), which makes another defect. Its energy and levels include that reaction.", "HSE06": 1.18, "HISS": 1.42, "TASK": 1.06, "r²SCAN": 0.76}], "agreement": {"margin": 0.05, "HISS against HSE06": {"on_each_member's_sign": {"agree": 2, "disagree": 0}, "on_each_pair's_order": {"agree": 1, "disagree": 0}, "mean_difference": 0.29, "mean_absolute_difference_as_percent_of_the_mean_size": 23.2, "mean_absolute_difference_in_changes_between_members_as_percent_of_their_mean_size": 71.4}, "TASK against HSE06": {"on_each_member's_sign": {"agree": 2, "disagree": 0}, "on_each_pair's_order": {"agree": 0, "disagree": 1}, "mean_difference": -0.255, "mean_absolute_difference_as_percent_of_the_mean_size": 20.4, "mean_absolute_difference_in_changes_between_members_as_percent_of_their_mean_size": 192.9}, "r²SCAN against HSE06": {"on_each_member's_sign": {"agree": 2, "disagree": 0}, "on_each_pair's_order": {"agree": 1, "disagree": 0}, "mean_difference": -0.41, "mean_absolute_difference_as_percent_of_the_mean_size": 32.8, "mean_absolute_difference_in_changes_between_members_as_percent_of_their_mean_size": 14.3}}}]}